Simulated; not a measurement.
{"material": "amorphous Sr₀.₉Si₀.₁O₀.₉₄N₀.₁ on monolayer WS₂", "family": "amorphous insulators on monolayer channels", "design": {"channel": "WS2", "host": "Sr", "guest": "Si", "share": 0.1, "nitrogen": 0.1}, "what": "one cell of amorphous Sr₀.₉Si₀.₁O₀.₉₄N₀.₁", "formula": "Sr45N6O46Si5", "method": "Quenched from the melt with the learned potential PET-MAD, which also gave the vibrations, and relaxed with its cell in r²SCAN (our DFT code). The gap with vibrations is from one snapshot, so its difference from the gap at rest is noisy. A gap is at Γ. It passes over one filled level for every 20 anions, and up to as many empty ones that are spread over fewer than ten atoms. The optical permittivity is from r²SCAN in VASP.", "check_against_measurements": {"summary": "This method failed its check, against 20 barriers for holes by photoemission on MoS₂ and WS₂ of one or more layers. A change of insulator was 1.31 eV off (root mean square), where 0.5 was allowed and predicting no change gives 1.28. The values were 1.0 eV off, and the worst, one each of TiO₂ and ZnO, 2.5 eV. Three changes of channel on silica were 0.95 eV off, against 0.57. Six conduction edges by internal photoemission were from 0.4 eV too low to 1.4 eV too high. These figures are from before hydrogen was tethered to the anions in the melt. The channel's gap, which the barrier for electrons subtracts, is unchecked, as are the density, the permittivity and the bonds.", "properties": {}}, "caveats": ["By our own rule, a cell is partly crystallised if its cations' strongest Bragg peak is over half a perfect crystal's. Glassy ones have 0.15 to 0.4 of it, and some lie between.", "The hybrid's gaps of these glasses can miss those of real films by about 2 eV either way. Silica's is 9.9 eV against a measured 8.9 (Afanas'ev and Stesmans, 2000)."], "quench_ps": 13.8, "partly_crystallised": false, "gap_ev": {"r2scan": 1.347, "hse06": 2.0, "dielectric_dependent_pbe0": 2.87, "dielectric_dependent_pbe0_with_vibrations": 2.8}, "cations": {"Si": {"anions_around": 4.0, "median_bond_angstrom": 1.644}, "Sr": {"anions_around": 5.333, "median_bond_angstrom": 2.554}}, "largest_force_left_ev_angstrom": 0.037, "structure_from_learned_potential": {"lattice_angstrom": [[12.552, 0.0, 0.0], [0.0, 12.552, 0.0], [0.0, 0.0, 12.552]], "sites_fractional": [["O", 0.3433, 0.629, 0.2682], ["Sr", 0.1467, 0.5976, 0.0447], ["Sr", 0.6403, 0.8732, 0.5416], ["Sr", 0.7531, 0.2082, 0.2227], ["Sr", 0.5662, 0.013, 0.2756], ["Sr", 0.0306, 0.7867, 0.2179], ["O", 0.7373, 0.0207, 0.174], ["Sr", 0.0099, 0.2178, 0.3116], ["O", 0.8888, 0.8313, 0.0976], ["Sr", 0.7597, 0.3356, 0.8183], ["Sr", 0.3626, 0.5266, 0.4559], ["O", 0.2517, 0.7421, 0.972], ["O", 0.1939, 0.1548, 0.2829], ["O", 0.9641, 0.1454, 0.1355], ["Sr", 0.6525, 0.6426, 0.3966], ["Sr", 0.581, 0.8023, 0.9453], ["O", 0.5518, 0.0051, 0.6722], ["N", 0.5079, 0.8597, 0.1298], ["Sr", 0.1576, 0.5137, 0.6797], ["O", 0.4935, 0.9611, 0.8738], ["Sr", 0.9481, 0.5396, 0.8503], ["Sr", 0.3921, 0.0248, 0.5588], ["O", 0.3186, 0.1984, 0.9747], ["Sr", 0.1314, 0.8355, 0.8543], ["N", 0.8655, 0.4457, 0.6782], ["O", 0.1235, 0.3417, 0.0829], ["Sr", 0.7018, 0.0989, 0.7687], ["O", 0.3447, 0.5833, 0.6761], ["O", 0.5861, 0.8125, 0.7469], ["O", 0.7323, 0.2122, 0.5911], ["Sr", 0.534, 0.6236, 0.6622], ["Sr", 0.868, 0.6294, 0.6004], ["Sr", 0.4335, 0.8045, 0.3319], ["N", 0.6529, 0.5686, 0.2026], ["O", 0.6595, 0.2598, 0.4034], ["O", 0.3926, 0.9937, 0.3671], ["O", 0.1993, 0.9342, 0.5482], ["Sr", 0.1681, 0.1501, 0.0949], ["O", 0.5944, 0.4821, 0.5169], ["Sr", 0.3145, 0.8776, 0.0801], ["Sr", 0.5426, 0.3021, 0.5629], ["O", 0.6728, 0.0518, 0.4507], ["O", 0.0519, 0.6688, 0.6129], ["O", 0.8807, 0.3519, 0.2404], ["O", 0.2273, 0.808, 0.2459], ["Sr", 0.7757, 0.4111, 0.4965], ["Si", 0.2262, 0.6816, 0.2953], ["O", 0.3923, 0.2101, 0.5216], ["Sr", 0.3497, 0.6001, 0.8763], ["Sr", 0.3752, 0.1959, 0.3296], ["Sr", 0.9425, 0.3215, 0.0595], ["O", 0.885, 0.1852, 0.8137], ["Sr", 0.6865, 0.5437, 0.005], ["Sr", 0.2166, 0.3608, 0.9196], ["N", 0.1211, 0.6102, 0.2507], ["Sr", 0.8262, 0.9638, 0.348], ["O", 0.7656, 0.7171, 0.9709], ["O", 0.5556, 0.207, 0.1742], ["Sr", 0.1873, 0.976, 0.3607], ["Sr", 0.6938, 0.7995, 0.1694], ["O", 0.227, 0.6918, 0.4261], ["N", 0.4915, 0.7297, 0.5063], ["O", 0.6746, 0.8368, 0.3492], ["O", 0.0845, 0.1161, 0.5473], ["Sr", 0.8721, 0.0117, 0.0363], ["Sr", 0.4599, 0.613, 0.1171], ["O", 0.0025, 0.8954, 0.3648], ["O", 0.5322, 0.6239, 0.9249], ["Si", 0.7285, 0.1667, 0.4681], ["Sr", 0.0664, 0.1266, 0.8273], ["Sr", 0.5942, 0.0621, 0.0154], ["Si", 0.8898, 0.7369, 0.0075], ["Sr", 0.5724, 0.3896, 0.2775], ["Si", 0.5026, 0.9137, 0.7516], ["Sr", 0.067, 0.5664, 0.4382], ["Sr", 0.8618, 0.5353, 0.2299], ["O", 0.845, 0.1622, 0.4089], ["O", 0.1213, 0.2997, 0.7461], ["O", 0.8167, 0.8189, 0.6085], ["Sr", 0.2191, 0.2624, 0.5795], ["Sr", 0.4689, 0.3007, 0.0144], ["O", 0.8516, 0.5729, 0.4198], ["O", 0.3981, 0.3865, 0.3262], ["Sr", 0.0046, 0.847, 0.5528], ["O", 0.7328, 0.9706, 0.9082], ["N", 0.3483, 0.4686, 0.0355], ["O", 0.0643, 0.9681, 0.7061], ["O", 0.8301, 0.4345, 0.9544], ["Si", 0.145, 0.0276, 0.6215], ["Sr", 0.2526, 0.43, 0.2074], ["O", 0.6117, 0.2197, 0.8896], ["O", 0.2372, 0.0897, 0.6885], ["O", 0.9531, 0.7701, 0.898], ["Sr", 0.3283, 0.0601, 0.8525], ["O", 0.136, 0.5335, 0.868], ["O", 0.9458, 0.6335, 0.0613], ["Sr", 0.9524, 0.269, 0.6519], ["Sr", 0.3054, 0.7576, 0.5902], ["Sr", 0.7919, 0.8325, 0.7958], ["O", 0.1687, 0.9974, 0.9525], ["O", 0.3806, 0.8881, 0.7165], ["O", 0.1859, 0.436, 0.5019]]}, "structure_after_r2scan": {"lattice_angstrom": [[12.118, -0.473, 0.052], [-0.473, 13.024, -0.419], [0.052, -0.419, 12.18]], "sites_fractional": [["O", 0.3327, 0.6154, 0.2421], ["Sr", 0.1874, 0.5823, 0.0558], ["Sr", 0.6158, 0.8764, 0.5704], ["Sr", 0.7553, 0.2055, 0.2412], ["Sr", 0.5869, 0.0058, 0.2914], ["Sr", 0.0671, 0.7855, 0.1613], ["O", 0.7692, 0.014, 0.2087], ["Sr", 0.0293, 0.214, 0.3469], ["O", 0.9698, 0.858, 0.0115], ["Sr", 0.7501, 0.3378, 0.811], ["Sr", 0.4111, 0.5501, 0.4553], ["O", 0.2161, 0.7636, 0.0128], ["O", 0.2056, 0.1524, 0.2768], ["O", 0.9496, 0.1818, 0.1516], ["Sr", 0.6889, 0.6774, 0.4259], ["Sr", 0.5983, 0.8133, 0.9303], ["O", 0.496, 0.9727, 0.7088], ["N", 0.5285, 0.8356, 0.1334], ["Sr", 0.1626, 0.4834, 0.6755], ["O", 0.4317, 0.948, 0.9141], ["Sr", 0.9705, 0.5264, 0.8676], ["Sr", 0.3693, 0.0176, 0.5619], ["O", 0.3178, 0.2118, 0.9838], ["Sr", 0.1292, 0.8498, 0.8715], ["N", 0.8849, 0.4597, 0.6852], ["O", 0.13, 0.367, 0.0842], ["Sr", 0.6832, 0.0994, 0.7471], ["O", 0.3618, 0.5438, 0.656], ["O", 0.4604, 0.7781, 0.7772], ["O", 0.703, 0.2643, 0.5981], ["Sr", 0.5725, 0.6398, 0.6787], ["Sr", 0.9006, 0.6414, 0.6476], ["Sr", 0.4388, 0.7999, 0.3392], ["N", 0.6746, 0.6081, 0.2124], ["O", 0.6238, 0.198, 0.4034], ["O", 0.3972, 0.9862, 0.3625], ["O", 0.1747, 0.9123, 0.5274], ["Sr", 0.1529, 0.1712, 0.0907], ["O", 0.6173, 0.4965, 0.4831], ["Sr", 0.3491, 0.8856, 0.0934], ["Sr", 0.5223, 0.327, 0.5339], ["O", 0.6985, 0.0595, 0.5365], ["O", 0.0962, 0.6449, 0.6102], ["O", 0.8221, 0.393, 0.2726], ["O", 0.2384, 0.7946, 0.2759], ["Sr", 0.7972, 0.43, 0.4907], ["Si", 0.2233, 0.6683, 0.2969], ["O", 0.3847, 0.1937, 0.5261], ["Sr", 0.3784, 0.5904, 0.8586], ["Sr", 0.407, 0.1867, 0.3189], ["Sr", 0.9364, 0.3521, 0.1001], ["O", 0.8603, 0.1938, 0.7779], ["Sr", 0.7177, 0.5726, 0.002], ["Sr", 0.2293, 0.3585, 0.9136], ["N", 0.098, 0.6163, 0.2537], ["Sr", 0.853, 0.982, 0.3935], ["O", 0.7737, 0.76, 0.9832], ["O", 0.5628, 0.1809, 0.162], ["Sr", 0.1858, 0.9794, 0.3437], ["Sr", 0.7205, 0.8119, 0.1867], ["O", 0.2379, 0.6568, 0.4293], ["N", 0.4922, 0.7258, 0.5102], ["O", 0.6822, 0.863, 0.3784], ["O", 0.0645, 0.0776, 0.4966], ["Sr", 0.8837, 0.0208, 0.0494], ["Sr", 0.4901, 0.6297, 0.1167], ["O", 0.9972, 0.8797, 0.3205], ["O", 0.5718, 0.6269, 0.894], ["Si", 0.7151, 0.1764, 0.4966], ["Sr", 0.0333, 0.1303, 0.7966], ["Sr", 0.5871, 0.068, 1.0], ["Si", 0.9046, 0.7486, 0.9712], ["Sr", 0.6169, 0.4335, 0.2803], ["Si", 0.4216, 0.8947, 0.7868], ["Sr", 0.0687, 0.5268, 0.4384], ["Sr", 0.8803, 0.5731, 0.2395], ["O", 0.8387, 0.1928, 0.4382], ["O", 0.1257, 0.2952, 0.7375], ["O", 0.739, 0.7614, 0.6475], ["Sr", 0.2048, 0.2339, 0.5646], ["Sr", 0.4885, 0.3004, 0.017], ["O", 0.8874, 0.6076, 0.4418], ["O", 0.4285, 0.3781, 0.3387], ["Sr", 0.0525, 0.7642, 0.4544], ["O", 0.7337, 0.9801, 0.8931], ["N", 0.3803, 0.4709, 0.0263], ["O", 0.0017, 0.9556, 0.6662], ["O", 0.8306, 0.4311, 0.9692], ["Si", 0.104, 0.0012, 0.5907], ["Sr", 0.2922, 0.4199, 0.2017], ["O", 0.5987, 0.2117, 0.8812], ["O", 0.1914, 0.0757, 0.6688], ["O", 0.9412, 0.7245, 0.8423], ["Sr", 0.3003, 0.0813, 0.8454], ["O", 0.1709, 0.5271, 0.8654], ["O", 0.937, 0.655, 0.0453], ["Sr", 0.9443, 0.2887, 0.6286], ["Sr", 0.2977, 0.7289, 0.614], ["Sr", 0.8457, 0.8747, 0.7718], ["O", 0.1218, 0.0392, 0.934], ["O", 0.2929, 0.8919, 0.7495], ["O", 0.0841, 0.3531, 0.4826]]}, "run_times": ["r²SCAN and HSE06 on the channel in our DFT code, 2 runs (3 to 12 atoms): 22 to 28 s each on 16 vCPUs (AMD EPYC, Intel Xeon).", "melt, quench and vibrations of the glass with PET-MAD, 6 runs (102 atoms): 2,215 to 2,663 s each on 4 vCPUs (AMD EPYC).", "r²SCAN relaxation of the glass in our DFT code, 5 runs (102 atoms): 178 to 888 s each on 16 vCPUs (AMD EPYC, Intel Xeon).", "levels of the glass in our DFT code, once with HSE06 and twice with dielectric-dependent PBE0, 5 runs (102 atoms): 378 to 586 s each on 16 vCPUs (AMD EPYC, Intel Xeon).", "r²SCAN relaxation of the glass in our DFT code, with no result: 641 s on 16 vCPUs (AMD EPYC).", "melt and quench of the film with PET-MAD, 16 runs (125 atoms): 1,751 to 2,594 s each on 4 vCPUs (AMD EPYC).", "relaxation of the sheet on the film with PET-MAD and D3, 16 runs (161 atoms): 197 to 983 s each on 4 vCPUs (AMD EPYC, Intel Xeon).", "r²SCAN+rVV10 relaxation of the stack in our DFT code, 16 runs (161 atoms): 87 to 239 s each on 16 vCPUs (AMD EPYC, Intel Xeon)."]}